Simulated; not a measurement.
{"material": "In₀.₃₁₂₅Al₀.₄₃₇₅Ga₀.₂₅N/In₀.₃₁₂₅Al₀.₆₈₇₅N on Mg₀.₂₅Zn₀.₇₅O(10−10)", "family": "junctions of wurtzite nitrides and oxides", "design": {"substrate": "Mg0.25Zn0.75O", "face": "10-10", "first": "In0.3125Al0.4375Ga0.25N", "second": "In0.3125Al0.6875N"}, "junction": "In₀.₃₁₂₅Al₀.₄₃₇₅Ga₀.₂₅N/In₀.₃₁₂₅Al₀.₆₈₇₅N on Mg₀.₂₅Zn₀.₇₅O(10−10)", "substrate": "Mg0.25Zn0.75O", "face": "10-10", "method": "VASP 6.6.1, with our DFT code for larger cells. Each layer is strained to the substrate's lattice and relaxed in r²SCAN+rVV10. Its band edges are HSE06's, plus the shift that spin–orbit coupling gives the valence edge in r²SCAN. A superlattice of the two, relaxed in r²SCAN, lines them up. An alloy's conduction edge is the centre of its lowest unfolded valley. For both layers, our DFT code then relaxed the small cell and several random ones of 256 atoms in r²SCAN+rVV10, under the same strain, and calculated their levels in HSE06. The random cells' mean edges take the place of the small cell's. They are lined up with that cell by the mean potential at their atoms. The two programs' energies are matched at the small cell's highest filled and lowest empty levels, and our DFT code's unfolded weights are scaled to match VASP's in the small cell. The superlattice, the spin–orbit shift and the structures that are shown are the small cell's.", "check_against_measurements": {"summary": "Against ten measured wurtzite junctions, all with GaN or ZnO as one side, changes in the barrier for holes were worse than predicting none. That comes from ScAlN on GaN, which missed a second-hand value (Jin et al., 2020, as quoted by Lonergan et al., 2026) by 0.79 eV. Our DFT code gives the same barrier within 0.01, and the cause is unchecked. Scandium was left out of these rules after that was seen. The other nine missed by 0.07 on average, where their measured barriers average only 0.11 and none is over 0.25, so they miss the bar too. Of four barriers for electrons, two came out at about half the measured value, and one at over twice it. Larger barriers are unchecked, and the gaps weren't scored.", "properties": {"barrier for electrons": {"bar": "missed, with only four measured junctions against the six needed, which were 0.18 eV off on barriers that average 0.33", "least_change_taken_as_resolved": "0.35 eV"}, "barrier for holes": {"bar": "missed, with an error in a change of 0.25 eV, or 0.09 without one junction with scandium, where predicting no change has 0.17 and the bar is half of that", "least_change_taken_as_resolved": "0.35 eV"}}, "failed": {"barrier for holes, counting one junction with scandium, which was then left out of the family": "an error in a change of 0.25 eV, against a bar of 0.09 and 0.17 for predicting no change"}}, "limits": "The atoms are at rest and the interfaces abrupt. Each layer is taken as coherent and uniform, whether or not it could be grown so. This method's gaps are mostly too small, by up to about 0.3 eV in cubic III–V compounds, 0.5 in cubic II–VI ones and 0.9 in ZnO, so it can close a narrow gap that is really open. In both layers, the small cell lines indium up in a chain, which tends to lift and split its top valence levels. That is why the edges are from larger cells. The splitting and the structures that are shown, the superlattice's too, have the chain, and aren't the random alloy's. The random cells' standard errors are only from the scatter between them, and their edges aren't known to have converged with their size. In both layers, the highest level of some random cells is a tail state with little of Γ's weight, and their band itself lies lower. The check against measurements was made without the larger cells, so it doesn't test that step.", "definition": "A barrier is the step in energy that a carrier meets in passing from the first layer into the second, as the mean of the superlattice's two interfaces. For electrons it is the second layer's conduction edge less the first's, and for holes the first layer's valence edge less the second's.", "barriers_eV": {"HSE06": {"electrons": 0.219, "holes": 0.077}, "HSE06 with spin–orbit coupling": {"electrons": 0.219, "holes": 0.078}}, "alignment_as_calculated": "of type I, with both carriers in the first layer, though its smaller barrier is near enough to zero for the method's error to change the type", "first_layer": {"material": "In0.3125Al0.4375Ga0.25N", "cell": "one special quasirandom structure of 32 atoms, and 12 random cells of 256 for its edges", "unstrained_a_by_Vegards_law_A": 3.26, "mean_strain_in_plane_percent": -0.89, "strain_along_growth_axis_percent": 0.63, "mean_tensile_stress_in_plane_GPa": -3.6, "mean_bond_lengths_A": {"Al–N": 1.912, "Ga–N": 1.96, "In–N": 2.108}, "band_gap_eV": {"HSE06": 2.882, "HSE06 with spin–orbit coupling": 2.883}, "standard_errors_of_the_random_cells_mean_eV": {"valence_edge": 0.013, "conduction_edge": 0.005, "gap": 0.016}, "small_cells_HSE06_valleys_above_its_own_conduction_edge_eV": {"Γ": [0.0], "U": [2.21, 2.35, 2.24], "M": [2.94, 3.19, 3.03], "K": [3.08]}, "small_cells_r2SCAN_splitting_of_top_two_valence_bands_by_strain_and_its_low_symmetry_eV": 0.107, "small_cells_own_highest_level_above_the_valence_edge_eV": 0.087, "structure_before_relaxing": {"cell_A": [[10.42, 0.0, 0.0], [0.0, 6.46, 0.0], [0.0, -3.23, 5.677]], "symbols": ["In", "N", "Al", "N", "Al", "N", "In", "N", "Ga", "N", "Al", "N", "Al", "N", "Ga", "N", "Ga", "N", "Al", "N", "Ga", "N", "Al", "N", "In", "N", "In", "N", "In", "N", "Al", "N"], "positions_A": [[1.302, 0.0, 1.892], [3.256, 0.0, 1.892], [3.908, 1.615, 0.946], [0.651, 1.615, 0.946], [1.302, -1.615, 4.731], [3.256, -1.615, 4.731], [3.908, 0.0, 3.785], [0.651, 0.0, 3.785], [1.302, 3.23, 1.892], [3.256, 3.23, 1.892], [3.908, 4.845, 0.946], [0.651, 4.845, 0.946], [1.302, 1.615, 4.731], [3.256, 1.615, 4.731], [3.908, 3.23, 3.785], [0.651, 3.23, 3.785], [6.512, 0.0, 1.892], [8.466, 0.0, 1.892], [9.118, 1.615, 0.946], [5.861, 1.615, 0.946], [6.512, -1.615, 4.731], [8.466, -1.615, 4.731], [9.118, 0.0, 3.785], [5.861, 0.0, 3.785], [6.512, 3.23, 1.892], [8.466, 3.23, 1.892], [9.118, 4.845, 0.946], [5.861, 4.845, 0.946], [6.512, 1.615, 4.731], [8.466, 1.615, 4.731], [9.118, 3.23, 3.785], [5.861, 3.23, 3.785]]}, "structure_after_relaxing": {"cell_A": [[10.42, 0.0, 0.0], [0.0, 6.46, 0.0], [0.0, -3.23, 5.682]], "symbols": ["In", "N", "Al", "N", "Al", "N", "In", "N", "Ga", "N", "Al", "N", "Al", "N", "Ga", "N", "Ga", "N", "Al", "N", "Ga", "N", "Al", "N", "In", "N", "In", "N", "In", "N", "Al", "N"], "positions_A": [[1.283, 0.038, 1.907], [3.383, 0.014, 1.761], [3.885, 1.591, 0.907], [0.56, 1.716, 0.848], [1.221, -1.615, 4.762], [3.102, -1.698, 4.86], [3.893, -0.039, 3.805], [0.615, -0.006, 3.929], [1.332, 3.2, 1.882], [3.318, 3.207, 1.854], [3.841, 4.862, 0.928], [0.823, 4.743, 0.856], [1.284, 1.61, 4.735], [3.179, 1.687, 4.817], [3.782, 3.251, 3.823], [0.691, 3.231, 3.813], [6.499, 0.016, 1.866], [8.494, 0.129, 1.967], [9.109, 1.625, 0.95], [5.787, 1.53, 0.844], [6.562, -1.635, 4.736], [8.557, -1.637, 4.741], [9.121, -0.0, 3.793], [6.004, -0.103, 3.722], [6.451, 3.218, 1.917], [8.582, 3.095, 2.003], [9.146, 4.832, 0.952], [5.733, 4.945, 0.984], [6.521, 1.655, 4.729], [8.636, 1.631, 4.586], [9.2, 3.225, 3.782], [5.707, 3.361, 3.856]]}}, "second_layer": {"material": "In0.3125Al0.6875N", "cell": "one special quasirandom structure of 32 atoms, and 12 random cells of 256 for its edges", "unstrained_a_by_Vegards_law_A": 3.24, "mean_strain_in_plane_percent": -0.08, "strain_along_growth_axis_percent": -0.04, "mean_tensile_stress_in_plane_GPa": -1.1, "mean_bond_lengths_A": {"Al–N": 1.917, "In–N": 2.109}, "band_gap_eV": {"HSE06": 3.177, "HSE06 with spin–orbit coupling": 3.179}, "standard_errors_of_the_random_cells_mean_eV": {"valence_edge": 0.019, "conduction_edge": 0.008, "gap": 0.021}, "small_cells_HSE06_valleys_above_its_own_conduction_edge_eV": {"Γ": [0.0], "U": [2.06, 2.06, 2.06], "K": [2.71], "M": [2.9, 2.88, 2.91]}, "small_cells_r2SCAN_splitting_of_top_two_valence_bands_by_strain_and_its_low_symmetry_eV": 0.041, "small_cells_own_highest_level_above_the_valence_edge_eV": 0.198, "structure_before_relaxing": {"cell_A": [[10.42, 0.0, 0.0], [0.0, 6.46, 0.0], [0.0, -3.23, 5.614]], "symbols": ["In", "N", "Al", "N", "In", "N", "Al", "N", "Al", "N", "In", "N", "In", "N", "Al", "N", "In", "N", "Al", "N", "Al", "N", "Al", "N", "Al", "N", "Al", "N", "Al", "N", "Al", "N"], "positions_A": [[1.302, 0.0, 1.871], [3.256, 0.0, 1.871], [3.908, 1.615, 0.936], [0.651, 1.615, 0.936], [1.302, -1.615, 4.679], [3.256, -1.615, 4.679], [3.908, 0.0, 3.743], [0.651, 0.0, 3.743], [1.302, 3.23, 1.871], [3.256, 3.23, 1.871], [3.908, 4.845, 0.936], [0.651, 4.845, 0.936], [1.302, 1.615, 4.679], [3.256, 1.615, 4.679], [3.908, 3.23, 3.743], [0.651, 3.23, 3.743], [6.512, 0.0, 1.871], [8.466, 0.0, 1.871], [9.118, 1.615, 0.936], [5.861, 1.615, 0.936], [6.512, -1.615, 4.679], [8.466, -1.615, 4.679], [9.118, 0.0, 3.743], [5.861, 0.0, 3.743], [6.512, 3.23, 1.871], [8.466, 3.23, 1.871], [9.118, 4.845, 0.936], [5.861, 4.845, 0.936], [6.512, 1.615, 4.679], [8.466, 1.615, 4.679], [9.118, 3.23, 3.743], [5.861, 3.23, 3.743]]}, "structure_after_relaxing": {"cell_A": [[10.42, 0.0, 0.0], [0.0, 6.46, 0.0], [0.0, -3.23, 5.61]], "symbols": ["In", "N", "Al", "N", "In", "N", "Al", "N", "Al", "N", "In", "N", "In", "N", "Al", "N", "In", "N", "Al", "N", "Al", "N", "Al", "N", "Al", "N", "Al", "N", "Al", "N", "Al", "N"], "positions_A": [[1.26, 0.012, 1.885], [3.441, 0.129, 1.957], [3.943, 1.653, 0.954], [0.518, 1.751, 0.986], [1.326, -1.64, 4.671], [3.485, -1.624, 4.67], [4.012, 0.013, 3.761], [0.43, -0.025, 3.771], [1.211, 3.208, 1.887], [3.158, 3.092, 1.967], [3.939, 4.793, 0.948], [0.543, 4.701, 1.006], [1.263, 1.631, 4.653], [3.401, 1.621, 4.52], [3.985, 3.215, 3.713], [0.462, 3.244, 3.586], [6.531, 0.043, 1.866], [8.656, -0.001, 1.855], [9.068, 1.639, 0.928], [5.829, 1.78, 0.868], [6.485, -1.598, 4.688], [8.409, -1.627, 4.686], [9.02, -0.013, 3.755], [5.892, 0.014, 3.887], [6.551, 3.227, 1.86], [8.434, 3.211, 1.869], [9.061, 4.806, 0.934], [6.055, 4.721, 0.858], [6.551, 1.616, 4.666], [8.461, 1.62, 4.666], [9.004, 3.233, 3.72], [5.918, 3.234, 3.718]]}}, "superlattice_before_relaxing": {"cell_A": [[10.42, 0.0, 0.0], [0.0, 6.46, 0.0], [0.0, 0.0, 22.584]], "symbols": ["In", "N", "Al", "N", "Al", "N", "In", "N", "Ga", "N", "Al", "N", "Al", "N", "Ga", "N", "Ga", "N", "Al", "N", "Ga", "N", "Al", "N", "In", "N", "In", "N", "In", "N", "Al", "N", "In", "N", "Al", "N", "Al", "N", "In", "N", "Ga", "N", "Al", "N", "Al", "N", "Ga", "N", "Ga", "N", "Al", "N", "Ga", "N", "Al", "N", "In", "N", "In", "N", "In", "N", "Al", "N", "In", "N", "Al", "N", "In", "N", "Al", "N", "Al", "N", "In", "N", "In", "N", "Al", "N", "In", "N", "Al", "N", "Al", "N", "Al", "N", "Al", "N", "Al", "N", "Al", "N", "Al", "N", "In", "N", "Al", "N", "In", "N", "Al", "N", "Al", "N", "In", "N", "In", "N", "Al", "N", "In", "N", "Al", "N", "Al", "N", "Al", "N", "Al", "N", "Al", "N", "Al", "N", "Al", "N"], "positions_A": [[1.283, 0.038, 1.907], [3.383, 0.014, 1.761], [3.885, 1.591, 0.907], [0.56, 1.716, 0.848], [1.221, 4.845, 4.762], [3.102, 4.762, 4.86], [3.893, 6.421, 3.805], [0.615, 6.454, 3.929], [1.332, 3.2, 1.882], [3.318, 3.207, 1.854], [3.841, 4.862, 0.928], [0.823, 4.743, 0.856], [1.284, 1.61, 4.735], [3.179, 1.687, 4.817], [3.782, 3.251, 3.823], [0.691, 3.231, 3.813], [6.499, 0.016, 1.866], [8.494, 0.129, 1.967], [9.109, 1.625, 0.95], [5.787, 1.53, 0.844], [6.562, 4.825, 4.736], [8.557, 4.823, 4.741], [9.121, 6.46, 3.793], [6.004, 6.357, 3.722], [6.451, 3.218, 1.917], [8.582, 3.095, 2.003], [9.146, 4.832, 0.952], [5.733, 4.945, 0.984], [6.521, 1.655, 4.729], [8.636, 1.631, 4.586], [9.2, 3.225, 3.782], [5.707, 3.361, 3.856], [1.283, 3.268, 7.589], [3.383, 3.244, 7.443], [3.885, 4.821, 6.589], [0.56, 4.946, 6.53], [1.221, 1.615, 10.444], [3.102, 1.532, 10.542], [3.893, 3.191, 9.487], [0.615, 3.224, 9.611], [1.332, 6.43, 7.565], [3.318, 6.437, 7.536], [3.841, 1.632, 6.61], [0.823, 1.513, 6.538], [1.284, 4.84, 10.417], [3.179, 4.917, 10.5], [3.782, 0.021, 9.505], [0.691, 0.001, 9.495], [6.499, 3.246, 7.548], [8.494, 3.359, 7.649], [9.109, 4.855, 6.632], [5.787, 4.76, 6.526], [6.562, 1.595, 10.418], [8.557, 1.593, 10.424], [9.121, 3.23, 9.475], [6.004, 3.127, 9.404], [6.451, 6.448, 7.599], [8.582, 6.325, 7.685], [9.146, 1.602, 6.634], [5.733, 1.715, 6.666], [6.521, 4.885, 10.411], [8.636, 4.861, 10.268], [9.2, 6.455, 9.464], [5.707, 0.131, 9.539], [1.26, 0.012, 13.249], [3.441, 0.129, 13.322], [3.943, 1.653, 12.318], [0.518, 1.751, 12.35], [1.326, 4.82, 16.035], [3.485, 4.836, 16.035], [4.012, 0.013, 15.125], [0.43, 6.435, 15.135], [1.211, 3.208, 13.252], [3.158, 3.092, 13.332], [3.939, 4.793, 12.312], [0.543, 4.701, 12.37], [1.263, 1.631, 16.017], [3.401, 1.621, 15.884], [3.985, 3.215, 15.077], [0.462, 3.244, 14.95], [6.531, 0.043, 13.23], [8.656, 6.459, 13.219], [9.068, 1.639, 12.292], [5.829, 1.78, 12.233], [6.485, 4.862, 16.052], [8.409, 4.833, 16.05], [9.02, 6.447, 15.12], [5.892, 0.014, 15.251], [6.551, 3.227, 13.224], [8.434, 3.211, 13.233], [9.061, 4.806, 12.299], [6.055, 4.721, 12.222], [6.551, 1.616, 16.03], [8.461, 1.62, 16.031], [9.004, 3.233, 15.084], [5.918, 3.234, 15.082], [1.26, 3.242, 18.859], [3.441, 3.359, 18.932], [3.943, 4.883, 17.928], [0.518, 4.981, 17.96], [1.326, 1.59, 21.645], [3.485, 1.606, 21.645], [4.012, 3.243, 20.735], [0.43, 3.205, 20.745], [1.211, 6.438, 18.861], [3.158, 6.322, 18.942], [3.939, 1.563, 17.922], [0.543, 1.471, 17.98], [1.263, 4.861, 21.627], [3.401, 4.851, 21.494], [3.985, 6.445, 20.687], [0.462, 0.014, 20.56], [6.531, 3.273, 18.84], [8.656, 3.229, 18.829], [9.068, 4.869, 17.902], [5.829, 5.01, 17.843], [6.485, 1.632, 21.662], [8.409, 1.603, 21.66], [9.02, 3.217, 20.73], [5.892, 3.244, 20.861], [6.551, 6.457, 18.834], [8.434, 6.441, 18.843], [9.061, 1.576, 17.909], [6.055, 1.491, 17.832], [6.551, 4.846, 21.64], [8.461, 4.85, 21.641], [9.004, 0.003, 20.694], [5.918, 0.004, 20.692]]}, "superlattice_after_relaxing": {"cell_A": [[10.42, 0.0, 0.0], [0.0, 6.46, 0.0], [0.0, 0.0, 22.584]], "symbols": ["In", "N", "Al", "N", "Al", "N", "In", "N", "Ga", "N", "Al", "N", "Al", "N", "Ga", "N", "Ga", "N", "Al", "N", "Ga", "N", "Al", "N", "In", "N", "In", "N", "In", "N", "Al", "N", "In", "N", "Al", "N", "Al", "N", "In", "N", "Ga", "N", "Al", "N", "Al", "N", "Ga", "N", "Ga", "N", "Al", "N", "Ga", "N", "Al", "N", "In", "N", "In", "N", "In", "N", "Al", "N", "In", "N", "Al", "N", "In", "N", "Al", "N", "Al", "N", "In", "N", "In", "N", "Al", "N", "In", "N", "Al", "N", "Al", "N", "Al", "N", "Al", "N", "Al", "N", "Al", "N", "Al", "N", "In", "N", "Al", "N", "In", "N", "Al", "N", "Al", "N", "In", "N", "In", "N", "Al", "N", "In", "N", "Al", "N", "Al", "N", "Al", "N", "Al", "N", "Al", "N", "Al", "N", "Al", "N"], "positions_A": [[1.311, 0.025, 2.013], [3.418, 0.004, 1.682], [3.982, 1.598, 0.87], [0.536, 1.718, 1.061], [1.22, 4.849, 4.806], [3.11, 4.773, 4.844], [3.898, 6.425, 3.767], [0.617, 6.456, 4.005], [1.346, 3.208, 1.993], [3.367, 3.214, 1.824], [3.987, 4.853, 0.891], [0.752, 4.74, 1.053], [1.278, 1.612, 4.776], [3.183, 1.685, 4.796], [3.801, 3.255, 3.814], [0.69, 3.234, 3.891], [6.553, -0.002, 1.827], [8.519, 0.111, 1.984], [9.083, 1.626, 0.985], [5.858, 1.495, 0.809], [6.564, 4.827, 4.724], [8.552, 4.826, 4.768], [9.13, 6.454, 3.814], [6.005, 6.341, 3.676], [6.465, 3.232, 1.849], [8.576, 3.111, 2.021], [9.078, 4.827, 0.878], [5.887, 4.964, 0.781], [6.519, 1.643, 4.698], [8.633, 1.627, 4.611], [9.197, 3.23, 3.801], [5.725, 3.364, 3.809], [1.276, 3.271, 7.586], [3.377, 3.242, 7.414], [3.882, 4.831, 6.58], [0.547, 4.956, 6.563], [1.201, 1.625, 10.417], [3.094, 1.533, 10.589], [3.864, 3.183, 9.464], [0.577, 3.208, 9.58], [1.317, 6.44, 7.583], [3.317, 6.457, 7.524], [3.847, 1.635, 6.588], [0.8, 1.514, 6.565], [1.147, 4.838, 10.385], [3.031, 4.928, 10.328], [3.756, 0.038, 9.494], [0.645, 0.025, 9.488], [6.486, 3.255, 7.533], [8.474, 3.37, 7.683], [9.093, 4.859, 6.661], [5.78, 4.777, 6.52], [6.517, 1.655, 10.457], [8.505, 1.6, 10.419], [9.097, 3.236, 9.514], [5.976, 3.156, 9.385], [6.414, 6.45, 7.656], [8.546, 6.309, 7.739], [9.119, 1.594, 6.674], [5.741, 1.705, 6.654], [6.583, 4.849, 10.461], [8.708, 4.853, 10.462], [9.165, 6.451, 9.52], [5.693, 0.113, 9.643], [1.255, 0.036, 13.142], [3.412, 0.134, 13.379], [3.853, 1.646, 12.357], [0.545, 1.761, 12.159], [1.324, 4.816, 15.981], [3.483, 4.831, 16.057], [4.01, 0.011, 15.158], [0.441, 6.436, 15.051], [1.213, 3.205, 13.154], [3.128, 3.096, 13.368], [3.811, 4.814, 12.305], [0.627, 4.709, 12.188], [1.267, 1.632, 15.966], [3.404, 1.623, 15.92], [3.983, 3.213, 15.099], [0.455, 3.24, 14.864], [6.506, 0.073, 13.257], [8.658, 6.463, 13.193], [9.095, 1.644, 12.271], [5.763, 1.817, 12.269], [6.492, 4.853, 16.059], [8.422, 4.83, 16.026], [9.026, 6.447, 15.096], [5.895, 0.016, 15.283], [6.524, 3.218, 13.296], [8.431, 3.214, 13.208], [9.149, 4.805, 12.316], [5.913, 4.71, 12.437], [6.555, 1.611, 16.052], [8.472, 1.616, 16.008], [9.005, 3.228, 15.061], [5.922, 3.214, 15.133], [1.259, 3.241, 18.867], [3.443, 3.371, 18.969], [3.95, 4.875, 17.942], [0.535, 4.974, 17.927], [1.313, 1.587, 21.69], [3.47, 1.606, 21.605], [4.027, 3.238, 20.768], [0.451, 3.233, 20.783], [1.225, 6.429, 18.85], [3.163, 6.302, 18.964], [3.937, 1.565, 17.96], [0.568, 1.468, 17.952], [1.382, 4.868, 21.646], [3.52, 4.842, 21.645], [3.997, 6.434, 20.702], [0.491, -0.007, 20.569], [6.548, 3.264, 18.86], [8.68, 3.213, 18.792], [9.084, 4.864, 17.874], [5.843, 4.991, 17.845], [6.52, 1.566, 21.629], [8.451, 1.593, 21.662], [9.033, 3.208, 20.685], [5.903, 3.209, 20.891], [6.566, 6.454, 18.802], [8.456, 6.45, 18.794], [9.084, 1.572, 17.871], [6.055, 1.498, 17.841], [6.479, 4.884, 21.58], [8.371, 4.85, 21.429], [9.025, 0.006, 20.633], [5.916, 0.012, 20.616]]}, "run_times": ["r²SCAN+rVV10 relaxation of the 32-atom cell in our DFT code, 2 runs (32 atoms): 13 s each on 16 vCPUs (AMD EPYC, Intel Xeon).", "HSE06 levels of the 32-atom cell in our DFT code, 2 runs (32 atoms): 18 to 65 s each on 16 vCPUs (Intel Xeon).", "r²SCAN+rVV10 relaxation of a random cell of 256 atoms in our DFT code, 24 runs (256 atoms): 112 to 1,179 s each on 32 vCPUs (AMD EPYC, Intel Xeon).", "HSE06 levels of a random cell of 256 atoms in our DFT code, 12 runs (256 atoms): 91 to 294 s each on 32 vCPUs (AMD EPYC, Intel Xeon).", "HSE06 levels of a random cell of 256 atoms in our DFT code, 12 runs (256 atoms): 13 to 23 s each on one H100."]}